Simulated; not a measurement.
{"formula": "Sc6Mg2C", "space_group": "Fm-3m", "property": "a calculation that gave no result", "of": {"calculation": "magnetocrystalline anisotropy", "settings": {"functional": "r2SCAN", "self-consistent": false}}, "method": {"name": "magnetocrystalline anisotropy, for the crystal as relaxed in r²SCAN", "program": "dft"}, "caution": "The crystal's structure or ground state is in some doubt; see the notes after the results.", "structure": {"cell": {"a": 9.241}, "sites": [["Sc", "24e", 0.2436, 0, 0], ["Mg", "8c", 0.25, 0.25, 0.25], ["C", "4a", 0, 0, 0]], "relaxed_in": "r²SCAN", "starting_structure": "a calculated one from the Alexandria database"}, "ground_state": {"method": "r²SCAN", "program": "dft", "energy_above_hull_meV_per_atom": 0, "magnetic_order": "ferromagnetic", "kind_of_order_is_decided_in_this_method": false}, "notes_on_the_results": {"notes": ["No orbital moments are given, since the spins' response to spin–orbit coupling could not be solved. By its cubic symmetry the crystal has no anisotropy of second order.", "The remaining notes are on the crystal's structure and ground state.", "The magnetic order is undecided, since a rougher run with opposed spins, which are slight within the atomic spheres, ended near or below parallel spins and wasn't followed up. DFT often gives a metal weak moments that the real one lacks, so this one's may not be real."]}, "run_times": {"this_calculation": ["r²SCAN single point with force-theorem magnetic anisotropy, stopped by an error (9 atoms, 6×6×6 k-mesh, spin-polarised): 19 s on 16 vCPUs (AMD EPYC)."]}}